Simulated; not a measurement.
{"formula": "KSr2TaO5", "space_group": "Immm", "property": "relaxed structure and formation energy", "method": {"name": "r²SCAN", "program": "dft", "known_error": "On oxides and halides in our tests, it missed measured formation enthalpies by 0.07 eV per atom and volumes by 1% on average. Its competing phases and elements may have used any of our builds. Put on one zero, their energies agreed within 0.13 meV per atom in nine of ten, but about one magnetic run in fifty ended in another state."}, "notes": ["A learned potential took the relaxation's first steps, and DFT finished it. No distortion of lower symmetry was looked for, except any that an order of spins or orbitals brings, so the crystal may be unstable against one.", "The values with spin–orbit coupling rest on a further run, with no atom moved. All the others leave it out.", "The hull is built from a list of measured and predicted phases of these elements, in the same method. Most of those were relaxed by a learned potential and then loosely by DFT, which in a few left the potential's cell as it was.", "In our tests the cohesive energies of 22 transition metals missed by 0.4 eV per atom on average, and a compound carries its elements' errors in proportion.", "A label such as O1 counts that element's sites, in the structure's order.", "The formation energy is relative to bcc K, fcc Sr (ferromagnetic in r²SCAN, unlike the real metal; the moments lower that metal by about 8 meV per Sr atom), bcc Ta and O₂ molecules.", "Our list of phases has no other structure of this formula, so none was compared.", "In a wide-gap oxide of Ti, V, Nb, Ta, Mo or W, the gap in r²SCAN is typically 0 to 15% below the measured edge of absorption, by our tests."], "structure": {"cell": {"a": 3.993, "b": 6.188, "c": 11.526}, "sites": [["K", "2a", 0, 0, 0], ["Sr", "4j", 0.5, 0, 0.2766], ["Ta", "2c", 0.5, 0.5, 0], ["O", "2d", 0.5, 0, 0.5], ["O", "8l", 0, 0.2179, 0.3721]], "relaxed_in": "r²SCAN", "before_relaxation": {"source": "a calculated one from the Alexandria database", "space_group": "Immm", "cell": {"a": 4.035, "b": 6.253, "c": 11.61}, "sites": [["K", "2a", 0, 0, 0], ["Sr", "4j", 0.5, 0, 0.2768], ["Ta", "2c", 0.5, 0.5, 0], ["O", "2d", 0.5, 0, 0.5], ["O", "8l", 0, 0.2176, 0.3718]]}}, "values": {"formation_energy_eV_per_atom": -2.993, "energy_above_hull_meV_per_atom": 4, "cohesive_energy_eV_per_atom": 5.95, "band_gap_eV": 3.91, "gap_is_direct": false, "least_direct_gap_eV": 3.96, "density_g_per_cm3": 5.54, "volume_Å3_per_atom": 15.82, "magnetic_order": "none", "formation_energy_with_spin_orbit_eV_per_atom": -2.991, "band_gap_with_spin_orbit_eV": 3.81, "least_direct_gap_with_spin_orbit_eV": 3.86, "dimensions_of_bonding": 3, "is_polar": false, "nearest_neighbours_Å": {"Ta–O": 2.0, "Sr–O": 2.45, "K–O": 3.03}, "neighbours": {"K": "10 O (8 at 3.03 and 2 at 3.09 Å)", "Sr": "7 O (2 at 2.45, 1 at 2.57 and 4 at 2.65 Å)", "Ta": "6 O at 2.00 Å [TaO₆ octahedron, angles 85 to 95°]", "O1": "2 Ta at 2.00 Å (180° apart), 2 Sr at 2.57 Å and 2 K at 3.09 Å", "O2": "1 Ta at 2.00 Å, 3 Sr (1 at 2.45 and 2 at 2.65 Å) and 2 K at 3.03 Å"}, "shortest_distances_of_other_pairs_Å": {"Sr–Ta": 3.26, "K–Ta": 3.68, "Sr–Sr": 3.73, "K–Sr": 3.76, "K–K": 3.99, "Ta–Ta": 3.99}, "lowest_mixture_of_other_formulas": [{"formula": "K2SrTa2O7", "space_group": "I4/mmm", "share_of_atoms": 0.667, "formation_energy_eV_per_atom": -3.007, "structure_is_from": "the Materials Project"}, {"formula": "SrO", "space_group": "Fm-3m", "share_of_atoms": 0.333, "formation_energy_eV_per_atom": -2.976, "structure_is_from": "the Materials Project"}], "energy_above_that_mixture_meV_per_atom": 4}, "notes_on_the_results": {"notes": ["Through its 7 O, Sr shares faces with 2 Ta, edges with 6 Sr, and corners with 1 Sr and 2 Ta. Through its 6 O, Ta shares faces with 4 Sr, and corners with 4 Sr and 2 Ta (Ta–O–Ta 180°). That count leaves out K.", "The relaxed crystal is itself among the listed phases, one from Alexandria.", "No moments survive from a start with parallel spins.", "The band gap is indirect, from a point near k = (0.17, 0, 1) to Γ. The least direct gap lies at Γ. Here k is in the reciprocal axes of the conventional cell."]}, "run_times": {"relaxation_and_ground_state": ["The learned potential PET-MAD, first guess at the structure, which DFT may not use (9 atoms): 20 s on 4 vCPUs (AMD EPYC).", "r²SCAN single point, 3 runs (9 atoms): from 4 s (48 k-points) to 9 s (72 k-points, spin-polarised) on 4 vCPUs (Intel Xeon), summing to 21 s.", "r²SCAN relaxation (9 atoms, 72 k-points, 4 steps): 10 s on 4 vCPUs (Intel Xeon Platinum 8488C).", "r²SCAN single point with band energies, 2 runs (9 atoms, 72 k-points): 7 s (bands at 97 k-points) and 7 s (bands at 15 k-points) on 4 vCPUs (Intel Xeon).", "r²SCAN+SOC single point with band energies (9 atoms, 48 k-points, bands at 10 k-points): 12 s on 4 vCPUs (Intel Xeon 6975P-C).", "Together these used 5.1 vCPU-minutes."]}}